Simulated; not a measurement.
{"formula": "In2Se3", "space_group": "Cc", "property": "effective masses", "method": {"name": "r²SCAN+rVV10 without spin–orbit coupling or phonons, as the bare bands' conductivity masses, averaged over each edge's carriers at 300 K", "program": "The DFT code and BoltzTraP2 26.3.1", "known_error": "In our tests against HSE06 with spin–orbit coupling, r²SCAN's mean masses were 8% off for the electrons of 12 semiconductors and 13% off for the holes of nine, which were mostly too light."}, "notes": ["A carrier's mass is the harmonic mean over directions.", "The distance to the next band is the least at one k-point, among the states within 0.1 eV of the edge.", "Spin–orbit coupling on its heavy atoms can change the masses markedly."], "caution": "The crystal's structure or ground state is in some doubt; see the notes after the results.", "values": {"electron_mass_mₑ": 0.15, "electron_masses_by_direction_mₑ": {"normal to the ab plane": 0.14, "along b": 0.16, "along a": 0.17}, "electron_density_of_states_mass_mₑ": 0.15, "effective_density_of_conduction_states_at_300_K_per_cm3": 1.4e+18, "conduction_bottom_at": "Γ", "distance_to_the_next_conduction_band_eV": 0.87, "hole_mass_mₑ": 0.72, "hole_masses_by_direction_mₑ": {"at 8° from c": 0.29, "along b": 1.9, "at 8° from the normal to the bc plane": 4.3}, "hole_density_of_states_mass_mₑ": 1.3, "effective_density_of_valence_states_at_300_K_per_cm3": 3.6e+19, "valence_top_at": "Γ", "distance_to_the_next_valence_band_eV": 0.12}, "measured": ["Measured on In2Se3 (phase not stated): electron mass 0.24 m_e."], "structure": {"cell": {"a": 7.093, "b": 12.275, "c": 7.077, "beta": 109.23}, "sites": [["In", "4a", 0, 0.0847, 0], ["In", "4a", 0.0281, 0.2558, 0.5036], ["Se", "4a", 0.1249, 0.4243, 0.3517], ["Se", "4a", 0.138, 0.2669, 0.8956], ["Se", "4a", 0.1781, 0.0801, 0.3912]], "relaxed_in": "r²SCAN+rVV10", "starting_structure": "a calculated one from the Alexandria database"}, "ground_state": {"method": "r²SCAN+rVV10", "program": "dft", "energy_above_hull_meV_per_atom": 9, "magnetic_order": "none"}, "notes_on_the_results": {"notes": ["The remaining notes are on the crystal's structure and ground state.", "The crystal lies 9 meV per atom above another structure of this formula, one built by analogy with a form of In₂S₃, in space group I4_1/amd.", "At its size, the gap in r²SCAN+rVV10 is typically 20 to 40% too narrow, by our tests, and can be under half the real one."]}, "run_times": {"this_property": ["r²SCAN+rVV10 single point with band energies, 6 runs (10 atoms, 36 k-points): from 14 s (bands at 64 k-points) to 31 s (bands at 320 k-points) on 16 vCPUs (AMD EPYC), summing to 2.5 min.", "BoltzTraP2, band interpolation and Boltzmann transport (10 atoms, 3 bands, 703 irreducible k-points): 24 s on 4 vCPUs (Intel Xeon).", "Together these used 41 vCPU-minutes."]}}